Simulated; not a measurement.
{"formula": "RbFe(SeO3)(SeO4)", "space_group": "R-3m", "property": "electric field gradients and quadrupole couplings", "method": {"name": "r²SCAN+U (U = 2.5 eV on Fe)", "program": "dft", "known_error": "In our tests on 74 crystals, none a known magnet or with a U, 83 quadrupole couplings lay typically 10% from the measured ones, but small ones can be far off, and in four salts with nearly degenerate d orbitals Fe's Mössbauer splittings were mostly 1.6 to 3 times too large."}, "notes": ["The gradients are for atoms at rest. Vzz is the tensor's principal value of largest size. A coupling is the size of eQVzz/h, for the isotope's tabulated quadrupole moment Q (Stone, IAEA, INDC(NDS)-0833, 2021). A site's number counts its element's sites in the structure's order.", "The gradients are those of the magnetic state, whose order, uneven filling of the orbitals or slight distortion can give a site a gradient or an asymmetry that the structure's symmetry forbids. Where it makes a site's atoms differ, the largest is given. An NQR line leaves out the hyperfine field of that order, which would split it.", "The remaining notes are on the crystal's structure and ground state.", "In our tests on oxides, the gap in r²SCAN with a U missed measured ones by 0.5 eV on average, and was about as often too wide as too narrow.", "r²SCAN+U can choose the wrong magnetic order, or give one to a crystal that really has none."], "caution": "The crystal's structure or ground state is in some doubt; see the notes after the results.", "structure": {"cell": {"a": 5.447, "c": 40.867}, "sites": [["Rb", "3a", 0, 0, 0], ["Rb", "3b", 0, 0, 0.5], ["Fe", "6c", 0, 0, 0.0981], ["Se", "6c", 0, 0, 0.2289], ["Se", "6c", 0, 0, 0.385], ["O", "6c", 0, 0, 0.3455], ["O", "18h", 0.1594, 0.8406, 0.791], ["O", "18h", 0.1646, 0.8354, 0.6012]], "relaxed_in": "r²SCAN+U (U = 2.5 eV on Fe)", "starting_structure": "a measured one from the Crystallography Open Database"}, "values": {"sites": {"Rb1": {"Vzz_1e21_V_per_m2": -0.66, "asymmetry": 0.01, "Vzz_axis": "along c", "isotope": "87Rb", "quadrupole_coupling_size_MHz": 2.15, "highest_NQR_line_MHz": 1.07}, "Rb2": {"Vzz_1e21_V_per_m2": 3.15, "asymmetry": 0.0, "Vzz_axis": "along c", "isotope": "87Rb", "quadrupole_coupling_size_MHz": 10.2, "highest_NQR_line_MHz": 5.08}, "Fe": {"Vzz_1e21_V_per_m2": 3.66, "asymmetry": 0.01}, "Se1": {"Vzz_1e21_V_per_m2": -34.5, "asymmetry": 0.0}, "Se2": {"Vzz_1e21_V_per_m2": -7.82, "asymmetry": 0.02}, "O1": {"Vzz_1e21_V_per_m2": 18.5, "asymmetry": 0.0, "isotope": "17O", "quadrupole_coupling_size_MHz": 11.4, "highest_NQR_line_MHz": 3.43}, "O2": {"Vzz_1e21_V_per_m2": 13.4, "asymmetry": 0.27, "isotope": "17O", "quadrupole_coupling_size_MHz": 8.3, "highest_NQR_line_MHz": 2.45}, "O3": {"Vzz_1e21_V_per_m2": 17.7, "asymmetry": 0.01, "isotope": "17O", "quadrupole_coupling_size_MHz": 11.0, "highest_NQR_line_MHz": 3.29}}}, "ground_state": {"method": "r²SCAN+U", "program": "dft", "energy_above_hull_meV_per_atom": 0, "magnetic_order": "antiferromagnetic"}, "notes_on_the_results": {"notes": ["The remaining notes are on the crystal's structure and ground state.", "A non-collinear magnetic order, of which none was calculated, is likely to be lower."]}, "run_times": {"this_property": ["r²SCAN+U single point with electric field gradients (44 atoms, 64 k-points, spin-polarised): 52 s on 16 vCPUs (AMD EPYC)."]}}